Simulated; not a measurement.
{"material": "Im-3m K(110) on I4/m Nb₂₁S₈(110)", "family": "joints between two conductors", "design": {"substrate": "Nb21S8", "film": "K", "fit": 1}, "method": "One abrupt interface between two stoichiometric slabs in vacuum, at 0 K, with the film strained to the substrate. Indices are on the axes of each space group's standard setting. Each crystal was relaxed beforehand in r²SCAN+rVV10 in VASP. The learned potential PET-MAD ranked its faces and endings, and with D3 chose the arrangement, and but for magnetic metals and some other magnets set the film's thinning and inner displacements and each slab's far face, which DFT holds as they are. r²SCAN+rVV10 in our DFT code (PAW, 480 eV, dipole correction) relaxed up to 6 Å on each side of the interface, and the same atoms of each slab alone, for up to three pairs of endings. The values are those of the pair with the highest work of separation less the cost of its two cuts, which is the potential's less what the bare slabs gain in DFT.", "check_against_measurements": {"summary": "The works were compared with published values for 30 pairs. The 6 pairs of solid elements, whose values rest on estimated surface energies, were 0.27 J/m² off (root mean square), but the 24 of a metal on a carbide, nitride or boride, mostly measured as liquid drops and then raised by 28% (the median by which the solid metals' calculated surface energies exceed their liquids' measured surface tensions), were 1.3 J/m² too high on average, and their differences hardly beat predicting none (1.15 against 1.26 J/m²). The work functions of 41 faces, nearly all of elements, were 0.31 eV off, and 0.11 eV too low on average. Works between other compounds, and the distance, are unchecked. About a fifth of the library was added after this comparison: most of its magnets, ordered alloys and semimetals, every crystal of over 24 atoms, and those with Pr, Nd or a noble gas.", "properties": {"work of separation": {"bar": "missed, with an error in a change of 1.18 J/m², against a bar of 0.45 and 1.44 for predicting no change", "least_change_taken_as_resolved": "1.45 J/m²"}, "contact potential": {"bar": "missed, with an error in a change of 0.41 eV, against a bar of 0.30 and 0.82 for predicting no change", "least_change_taken_as_resolved": "0.45 eV"}}}, "warnings": ["Only those faces of Nb₂₁S₈ that have small cells were tried, so it may have one of lower energy.", "Nothing tests how far the two crystals would react in time, or whether this interface could be grown. Other faces, endings or oxygen contents can give very different values."], "caution": "Some of these results are doubtful; see the notes after them.", "substrate": {"formula": "Nb21S8", "space_group": "I4/m", "lattice_lengths_A": [16.8, 16.8, 3.359], "face": "(110)", "cells_in_the_ending": 1, "outer_planes_before_relaxing": "Nb, Nb at 0.5 Å, Nb₂ at 1.4 Å, NbS at 2.0 Å", "on_the_relaxed_bare_face": "each element's outermost atom lies at a depth of 0.0 Å for S and 0.0 Å for Nb", "bare_work_function_eV": 3.73}, "film": {"formula": "K", "space_group": "Im-3m", "lattice_lengths_A": [5.304, 5.304, 5.304], "face": "(110)", "cells_in_the_ending": 1, "outer_planes_before_relaxing": "K, K at 3.8 Å", "note": "The lattice lengths are the unstrained crystal's, and the bare levels the strained film's.", "bare_work_function_eV": 2.41}, "fit": "8 cells of K(110) on 4 of Nb₂₁S₈(110), with [1-1-2] along [1-13], in 159.6 Å² and 148 atoms; the film is strained by +4.2% and −3.7% in the plane and −0.9% along its normal", "values": {"work_of_separation_J_per_m2": 0.79, "shortest_distance_across_A": 3.01, "contact_potential_eV": -1.31}, "standard_errors": {}, "definitions": {"work_of_separation_J_per_m2": "The energy to part the interface into two relaxed slabs, with the film still strained.", "shortest_distance_across_A": "The shortest distance between an atom of the substrate and one of the film.", "contact_potential_eV": "The film's work function less the substrate's, on the bare faces that join."}, "search": ["the learned potential PET-MAD, with D3's dispersion, relaxed 32 placings of 2 pairs of endings, and has a work of separation of 0.69 J/m² for this one", "Nb₂₁S₈ ends, before relaxing and in one cell of its face, in Nb, Nb at 0.5 Å, Nb₂ at 1.4 Å, NbS at 2.0 Å"], "other_endings": ["in the same DFT with Nb₂₁S₈ ending in Nb₂S, S at 0.6 Å, NbS at 1.4 Å, Nb₃ at 2.4 Å, which ranks 0.26 J/m² behind: contact potential −1.01 eV and work of separation 0.76 J/m², with a bare work function of 3.42 eV for Nb₂₁S₈ and K–S nearest across (its joined cell's furthest atom, of K, moved 2.29 Å; less sure, for a rearranged joined cell and a slab that may have changed form)"], "bonding": "shortest distance across 3.01 Å (K–S, the film's atom first); contacts within 1.17 times their covalent radii and 0.7 Å of both atoms' shortest: K–S 1.3 per nm² at 3.01–3.23 Å, K–Nb 12.5 per nm² at 3.43–4.14 Å", "structure": {"cell_A": [[5.039, 11.88, 0.0], [-13.437, 0.0, 0.0], [0.0, 0.0, 38.4]], "symbols": "S Nb Nb S Nb S Nb Nb Nb S Nb S Nb Nb S Nb Nb Nb Nb S Nb Nb Nb Nb S Nb Nb Nb Nb S Nb Nb S Nb S Nb Nb Nb S Nb S Nb Nb S Nb Nb Nb Nb S Nb Nb Nb Nb S Nb Nb Nb Nb S Nb Nb S Nb S Nb Nb Nb S Nb S Nb Nb S Nb Nb Nb Nb S Nb Nb Nb Nb S Nb Nb Nb Nb S Nb Nb S Nb S Nb Nb Nb S Nb S Nb Nb S Nb Nb Nb Nb S Nb Nb Nb Nb S Nb Nb Nb Nb K K K K K K K K K K K K K K K K K K K K K K K K K K K K K K K K", "substrate_atoms": 116, "positions_from_the_learned_potential_A": [[-6.72, 10.87, 6.96], [-8.4, 7.14, 7.36], [-6.71, 0.84, 7.51], [-6.72, 5.31, 7.76], [-8.39, 9.62, 8.44], [-8.4, 2.45, 8.44], [-6.72, 7.22, 9.43], [-8.39, 0.01, 9.38], [-8.4, 4.64, 9.57], [-6.72, 9.51, 10.33], [-6.72, 2.19, 10.4], [-8.4, 6.83, 11.34], [-8.4, 10.87, 11.68], [-6.72, 5.09, 11.85], [-8.4, 0.89, 11.82], [-6.72, 8.35, 12.53], [-8.39, 3.05, 12.96], [-8.41, 6.3, 13.86], [-6.72, 11.75, 14.07], [-6.72, 1.83, 14.48], [-8.39, 9.51, 14.55], [-6.72, 4.39, 15.02], [-6.72, 7.51, 15.75], [-8.39, 2.47, 16.27], [-6.7, 10.18, 16.41], [-6.74, 0.12, 16.43], [-8.38, 5.58, 17.14], [-8.32, 8.61, 17.55], [-6.66, 3.69, 18.05], [-3.36, 10.87, 6.96], [-5.04, 7.14, 7.36], [-3.35, 0.84, 7.51], [-3.36, 5.31, 7.76], [-5.03, 9.62, 8.44], [-5.04, 2.45, 8.44], [-3.36, 7.22, 9.43], [-5.03, 0.01, 9.38], [-5.04, 4.64, 9.57], [-3.36, 9.51, 10.33], [-3.36, 2.19, 10.4], [-5.04, 6.83, 11.34], [-5.04, 10.87, 11.68], [-3.36, 5.09, 11.85], [-5.04, 0.89, 11.82], [-3.36, 8.35, 12.53], [-5.04, 3.05, 12.97], [-5.04, 6.28, 13.85], [-3.35, 11.75, 14.08], [-3.36, 1.81, 14.47], [-5.04, 9.52, 14.54], [-3.35, 4.39, 15.02], [-3.36, 7.5, 15.75], [-5.03, 2.44, 16.24], [-3.39, 10.19, 16.37], [-3.36, 0.09, 16.45], [-5.01, 5.55, 17.06], [-5.02, 8.56, 17.51], [-3.33, 3.61, 18.11], [0.0, 10.87, 6.96], [-1.68, 7.14, 7.36], [0.0, 0.84, 7.51], [-0.0, 5.31, 7.76], [-1.68, 9.62, 8.44], [-1.68, 2.45, 8.44], [-0.0, 7.22, 9.43], [-1.68, 0.01, 9.38], [-1.68, 4.64, 9.57], [0.0, 9.51, 10.33], [-0.0, 2.19, 10.4], [-1.68, 6.83, 11.34], [-1.68, 10.87, 11.68], [0.0, 5.09, 11.85], [-1.68, 0.89, 11.82], [-0.0, 8.35, 12.53], [-1.69, 3.05, 12.96], [-1.67, 6.3, 13.87], [-0.0, 11.73, 14.07], [-0.0, 1.85, 14.46], [-1.67, 9.51, 14.57], [-0.0, 4.41, 15.02], [-0.01, 7.52, 15.86], [-1.69, 2.44, 16.23], [-0.02, 10.13, 16.5], [0.03, 0.14, 16.39], [-1.7, 5.56, 17.17], [-1.83, 8.61, 17.57], [-0.02, 3.61, 18.0], [3.36, 10.87, 6.96], [1.68, 7.14, 7.36], [-10.07, 0.84, 7.51], [-10.08, 5.31, 7.76], [1.68, 9.62, 8.44], [-11.76, 2.45, 8.44], [-10.08, 7.22, 9.43], [-11.75, 0.01, 9.38], [1.68, 4.64, 9.57], [3.36, 9.51, 10.33], [-10.08, 2.19, 10.4], [1.68, 6.83, 11.34], [1.68, 10.87, 11.68], [-10.08, 5.09, 11.85], [-11.76, 0.89, 11.82], [3.36, 8.35, 12.53], [-11.75, 3.06, 12.96], [1.68, 6.31, 13.88], [3.34, 11.73, 14.07], [-10.06, 1.86, 14.47], [1.67, 9.51, 14.59], [-10.07, 4.42, 15.04], [-10.07, 7.52, 15.82], [-11.75, 2.47, 16.22], [3.4, 10.17, 16.42], [-10.08, 0.16, 16.38], [1.66, 5.59, 17.16], [1.76, 8.66, 17.59], [-10.13, 3.69, 18.07], [-2.58, 2.91, 31.44], [-0.27, 4.39, 27.73], [-3.33, 2.86, 22.96], [0.19, 4.57, 21.11], [-6.99, 4.39, 31.44], [-4.68, 5.88, 27.73], [-6.95, 4.69, 24.53], [-4.7, 6.45, 20.44], [2.25, 10.33, 31.44], [4.56, 11.82, 27.73], [2.26, 10.41, 23.83], [-0.89, 0.01, 19.72], [-2.16, 11.82, 31.44], [-4.89, 1.42, 27.73], [-2.23, 11.64, 24.0], [-5.21, 0.38, 19.63], [-11.61, 1.42, 31.44], [-9.3, 2.91, 27.73], [-11.84, 1.52, 23.9], [-8.4, 3.11, 21.2], [2.04, 5.88, 31.44], [-9.09, 7.36, 27.73], [2.2, 6.03, 24.45], [-9.59, 6.97, 20.4], [-2.37, 7.36, 31.44], [-0.06, 8.85, 27.73], [-2.37, 7.11, 24.31], [-0.36, 8.25, 20.64], [-6.78, 8.85, 31.44], [-4.47, 10.33, 27.73], [-6.75, 9.04, 23.67], [-4.67, 11.33, 19.77]], "relaxed_positions_A": [[-6.72, 10.87, 6.96], [-8.4, 7.14, 7.36], [-6.71, 0.84, 7.51], [-6.72, 5.31, 7.76], [-8.39, 9.62, 8.44], [-8.4, 2.45, 8.44], [-6.72, 7.22, 9.43], [-8.39, 0.01, 9.38], [-8.4, 4.64, 9.57], [-6.72, 9.51, 10.33], [-6.72, 2.19, 10.4], [-8.4, 6.83, 11.34], [-8.4, 10.87, 11.68], [-6.72, 5.09, 11.85], [-8.4, 0.89, 11.82], [-6.72, 8.35, 12.53], [-8.39, 3.06, 12.95], [-8.39, 6.32, 13.89], [-6.71, 11.79, 14.09], [-6.71, 1.81, 14.48], [-8.39, 9.53, 14.59], [-6.71, 4.39, 15.02], [-6.71, 7.53, 15.77], [-8.39, 2.52, 16.23], [-6.71, 10.28, 16.27], [-6.79, 0.07, 16.53], [-8.36, 5.63, 17.04], [-8.46, 9.03, 17.38], [-6.69, 3.82, 18.06], [-3.36, 10.87, 6.96], [-5.04, 7.14, 7.36], [-3.35, 0.84, 7.51], [-3.36, 5.31, 7.76], [-5.03, 9.62, 8.44], [-5.04, 2.45, 8.44], [-3.36, 7.22, 9.43], [-5.03, 0.01, 9.38], [-5.04, 4.64, 9.57], [-3.36, 9.51, 10.33], [-3.36, 2.19, 10.4], [-5.04, 6.83, 11.34], [-5.04, 10.87, 11.68], [-3.36, 5.09, 11.85], [-5.04, 0.89, 11.82], [-3.36, 8.35, 12.53], [-5.04, 3.05, 12.96], [-5.04, 6.31, 13.88], [-3.35, 11.8, 14.08], [-3.36, 1.8, 14.48], [-5.03, 9.53, 14.59], [-3.35, 4.38, 15.02], [-3.36, 7.53, 15.79], [-5.03, 2.45, 16.26], [-3.35, 10.83, 18.1], [-3.28, 0.07, 16.56], [-5.04, 5.6, 17.0], [-4.96, 9.03, 17.39], [-3.34, 3.78, 18.08], [0.0, 10.87, 6.96], [-1.68, 7.14, 7.36], [0.0, 0.84, 7.51], [-0.0, 5.31, 7.76], [-1.68, 9.62, 8.44], [-1.68, 2.45, 8.44], [-0.0, 7.22, 9.43], [-1.68, 0.01, 9.38], [-1.68, 4.64, 9.57], [0.0, 9.51, 10.33], [-0.0, 2.19, 10.4], [-1.68, 6.83, 11.34], [-1.68, 10.87, 11.68], [0.0, 5.09, 11.85], [-1.68, 0.89, 11.82], [0.0, 8.35, 12.53], [-1.67, 3.06, 12.95], [-1.66, 6.32, 13.89], [0.01, 11.77, 14.09], [0.01, 1.82, 14.48], [-1.68, 9.53, 14.59], [0.01, 4.4, 15.03], [0.01, 7.54, 15.79], [-1.68, 2.5, 16.23], [0.01, 10.24, 16.31], [-0.05, 0.1, 16.57], [-1.66, 5.65, 17.06], [-1.82, 8.99, 17.37], [-0.02, 3.76, 18.04], [3.36, 10.87, 6.96], [1.68, 7.14, 7.36], [-10.07, 0.84, 7.51], [-10.08, 5.31, 7.76], [1.68, 9.62, 8.44], [-11.76, 2.45, 8.44], [-10.08, 7.22, 9.43], [-11.75, 0.01, 9.38], [1.68, 4.64, 9.57], [3.36, 9.51, 10.33], [-10.08, 2.19, 10.4], [1.68, 6.83, 11.34], [1.68, 10.87, 11.68], [-10.08, 5.09, 11.85], [-11.76, 0.89, 11.82], [3.36, 8.35, 12.53], [-11.75, 3.06, 12.96], [1.67, 6.31, 13.9], [3.37, 11.79, 14.09], [-10.08, 1.82, 14.48], [1.69, 9.53, 14.6], [-10.07, 4.39, 15.03], [-10.07, 7.54, 15.81], [-11.74, 2.47, 16.26], [3.38, 10.78, 18.07], [-9.97, 0.08, 16.52], [1.65, 5.64, 17.07], [1.78, 8.98, 17.43], [-10.11, 3.83, 18.06], [-2.46, 3.14, 31.75], [-0.15, 4.63, 28.03], [-3.15, 3.15, 23.29], [0.72, 4.7, 21.25], [-6.87, 4.63, 31.75], [-4.56, 6.12, 28.03], [-6.81, 4.82, 24.78], [-4.68, 6.61, 20.36], [2.37, 10.57, 31.75], [4.68, 12.06, 28.03], [2.3, 10.56, 24.05], [-1.2, 1.04, 20.12], [-2.04, 12.05, 31.75], [-4.77, 1.66, 28.03], [-2.19, 11.85, 24.23], [-5.36, 0.62, 19.71], [-11.49, 1.66, 31.75], [-9.18, 3.15, 28.03], [-11.8, 1.73, 24.39], [-8.31, 3.33, 21.37], [2.16, 6.11, 31.75], [-8.97, 7.6, 28.03], [2.37, 6.27, 24.68], [-9.29, 7.21, 20.28], [-2.25, 7.6, 31.75], [0.06, 9.09, 28.03], [-2.19, 7.36, 24.54], [-0.38, 8.2, 20.45], [-6.66, 9.08, 31.75], [-4.35, 10.57, 28.03], [-6.61, 9.19, 23.95], [-5.7, 12.17, 19.87]], "largest_force_eV_per_A": 0.079}, "notes_on_the_results": {"warnings": ["The joined cell has rearranged, moving an atom of S in Nb₂₁S₈ by 1.9 Å and an atom of K in K by 2.2 Å, and another search could end elsewhere.", "Alone, the slab of Nb₂₁S₈ has rearranged, moving an atom of S by 1.9 Å, much as in the joined cell. Its bare levels are that slab's, and the work is measured against it."]}, "run_times": ["structure search with the learned potential PET-MAD and D3 (148 atoms): 320 s on 16 vCPUs (AMD EPYC).", "r²SCAN+rVV10 relaxation of a slab in our DFT code, 7 runs (32 to 148 atoms): 46 to 4,926 s each on 16 vCPUs (AMD EPYC, Intel Xeon).", "r²SCAN+rVV10 single point of a slab in our DFT code, 2 runs (148 atoms): 1,318 to 1,766 s each on 60 vCPUs (AMD EPYC, Intel Xeon).", "r²SCAN+rVV10 relaxation of a slab in our DFT code, 2 runs (116 atoms): 208 to 323 s each on 16 vCPUs (Intel Xeon).", "r²SCAN+rVV10 single point of a slab in our DFT code, 2 runs (116 atoms): 91 to 312 s each on 16 vCPUs (AMD EPYC).", "r²SCAN+rVV10 single point of a slab in our DFT code (32 atoms): 179 s on 16 vCPUs (Intel Xeon)."]}